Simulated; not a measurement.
{"formula": "ZnCO3", "space_group": "R-3c", "property": "the elastic constants, and the bulk, shear and Young's moduli", "method": {"name": "small strains, starting from the crystal as relaxed in r²SCAN+rVV10", "program": "our DFT code", "run_in": "r²SCAN+rVV10", "as_run": ["Our DFT code strained the relaxed crystal, in r²SCAN+rVV10."], "by_quantity": ["bulk modulus: r²SCAN+rVV10, Hill's mean"], "in_general": "The cell is strained slightly along each independent direction, its atoms are relaxed, and the elastic constants are read from the stresses, in the ground state's own method and magnetic order. The moduli are Hill's means for a dense polycrystal at 0 K. They say how a perfect crystal gives at first, and nothing of when it yields or breaks. Our DFT code, VASP or ABINIT gives the forces and stresses, and our own scripts fit the constants to them. Outside our DFT code they also relax the atoms, and they correct VASP's stress for its cutoff."}, "notes": ["Our DFT code strained the relaxed crystal, in r²SCAN+rVV10."], "values": {"bulk_modulus_in_GPa": 142, "shear_modulus_in_GPa": 61, "Young's_modulus_in_GPa": 159}, "structure": {"cell": {"a": 4.64, "c": 14.845}, "sites": [["Zn", "6b", 0, 0, 0], ["C", "6a", 0, 0, 0.25], ["O", "18e", 0.2769, 0, 0.25]], "relaxed_in": "r²SCAN+rVV10", "starting_structure": "a measured one from the Crystallography Open Database"}, "notes_on_the_results": {"notes": ["Elastic constants in GPa (atoms relaxed under strains of about 1%, x along a and y in the plane of a and b): C₁₁ = 278, C₁₂ = 123, C₁₃ = 89.1, C₃₃ = 170, C₄₄ = 48.5, C₁₄ = 11.2.", "A polycrystal, by Hill's mean: bulk modulus 142 GPa, shear modulus 60.7 GPa, Young's modulus 159 GPa, Poisson's ratio 0.31."]}, "run_times": {"this_calculation": ["Our DFT code, r²SCAN+rVV10 relaxation in a fixed cell for the elastic constants, 4 runs (10 atoms, 200 k-points): from 9 s (4 steps) to 48 s (6 steps) on 16 vCPUs, summing to 1.8 min."]}}